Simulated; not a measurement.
{"formula": "Ca2SnO4", "space_group": "Pbam", "property": "point defect", "of": {"defect": "interstitial O"}, "method": {"name": "HSE06 supercell at one k-point, with the atoms relaxed from where r²SCAN left them after a search in PBEsol, and corrected for its size, with r²SCAN's changes of energy in a larger supercell of 224 atoms", "program": "VASP 6.6.1, with our DFT code for the band gap and the permittivities, and pydefect 0.10.1 for the correction", "known_error": "This sort of defect wasn't checked systematically, but donors' levels deeper than 0.1 eV were 0.3 eV from measured ones on average, and anion vacancies' 0.5 eV; those tests had no larger supercell and no relaxation in the hybrid."}, "notes": ["Charges from +2 to −2 were calculated, in a supercell of 84 atoms whose images lie 11.3 Å apart. There, at one mean-value k-point, away from Γ, VASP relaxed 29 defect structures with PBEsol, and then, with r²SCAN, the best at each charge that the defect held. A relaxation stops, often at its first step in the second functional, once it is predicted to gain under 4 meV more in the first or 8 meV in the second, and that gain is counted. One that runs out of steps may have up to 50 meV left. The size correction (after Kumagai and Oba) uses a static permittivity of 10.6 to 12.8 by axis.", "Each charge's spin was chosen in PBEsol, at a k-point that splits degenerate levels, so a higher one may be the true one. Only its likeliest places were calculated, so a lower one may have been missed. Only the nearest neighbours are listed, so longer bonds may be left out.", "The remaining notes are on the crystal's structure and ground state.", "The gap in r²SCAN is typically 20 to 30% too narrow, by our tests."], "caution": "Some of these results are doubtful; see the notes after them.", "values": {"host_band_gap_eV": 4.54, "stable_charges": [2, 1, 0, -2], "transition_levels": [{"charges": "+2/+1", "above_valence_band_eV": 0.63, "below_conduction_band_eV": 3.9}, {"charges": "+1/0", "above_valence_band_eV": 1.01, "below_conduction_band_eV": 3.53}, {"charges": "0/-2", "above_valence_band_eV": 2.98, "below_conduction_band_eV": 1.55}]}, "structure": {"cell": {"a": 5.743, "b": 9.717, "c": 3.266}, "sites": [["Ca", "4g", 0.0702, 0.3184, 0], ["Sn", "2b", 0, 0, 0.5], ["O", "4g", 0.2274, 0.0483, 0], ["O", "4h", 0.1357, 0.8073, 0.5]], "relaxed_in": "r²SCAN", "starting_structure": "a measured one from the Crystallography Open Database"}, "ground_state": {"method": "r²SCAN", "program": "our DFT code", "energy_above_hull_meV_per_atom": 0, "magnetic_order": "none"}, "notes_on_the_results": {"notes": ["VASP then relaxed the perfect cell and five of the defect's structures in HSE06, on the same lattice. The perfect cell's atoms moved by up to 0.01 Å, which gained 0.03 eV, and the defect's structures were given the same moves beforehand. The valence-band top is the perfect cell's highest level, moved by r²SCAN's step from its k-point to the true top. The gap of 4.54 eV is HSE06's by our DFT code on r²SCAN's structure, plus the 0.04 eV by which relaxing widened it at the cell's k-point. These values leave out spin–orbit coupling, which hardly changes the ground state's gap.", "With r²SCAN, VASP also relaxed the states that are stable or nearly so in a larger supercell, of 224 atoms whose images lie 15.0 Å apart, and corrected them likewise. That changed their energies by −0.05 eV at +2, −0.01 eV at +1, +0.02 eV at 0, +0.01 eV at −1 and −0.04 eV at −2. HSE06 wasn't run in that cell, and its energies at those charges are given the same changes.", "As the Fermi level rises through the gap, the defect's charge goes from +2 to +1, then 0, then −2. (+2/+1) lies 0.63 eV above the valence-band top and 3.90 eV below the conduction-band bottom. (+1/0) lies 1.01 eV above the valence-band top and 3.53 eV below the conduction-band bottom. (0/−2) lies 2.98 eV above the valence-band top and 1.55 eV below the conduction-band bottom. It takes more than one electron at once (negative U), and there the charge −1 lies 0.37 eV higher.", "Counting from the valence-band top, the study from r²SCAN's energies, in HSE06's gap of 4.50 eV on r²SCAN's structure, has (+2/+1) at 0.38 eV; (+1/0) at 1.04 eV; (0/−2) at 2.83 eV.", "At a charge of −2, it has 1 Sn at 2.15 Å, 4 Ca at 2.30 Å and 2 O at 2.45 Å. At a charge of 0, it has 1 O at 1.46 Å, and one O atom has moved 0.9 Å away from it. At a charge of +1, with one unpaired electron and 85% of the atoms' spin on two O, it has 1 O at 1.33 Å, and one O atom has moved 0.8 Å away from it. At a charge of +2, it has 2 O at 1.45 Å.", "The defect's own relaxation in HSE06 gained 0.10 eV at +2, 0.09 eV at +1, 0.04 eV at 0, 0.01 eV at −1 and 0.02 eV at −2.", "The following capture's numbers are only for information, and aren't settled, since one of its two states isn't counted as stable. At a charge of −2 the defect can capture a hole from the valence-band top, which frees 2.61 eV. The atoms then move, by 3.3 amu^½ Å in mass-weighted distance, and give 1.36 eV to phonons, so the emission peaks at 1.25 eV. Of that relaxation, 0.36 eV is the correction for the cell's size, mostly for the ions' polarisation beyond it. The motion and its forces are only those within the cell. By the forces that set off that motion, the phonons' mean energy is 50 meV, and so the Huang–Rhys factor is 27. That makes the band 0.61 eV wide at half its height in the cold, and 0.71 eV at 300 K. The two states' parabolas cross 0.29 eV up, which is the classical barrier to capture without light. Any error in HSE06's gap passes into these energies. This capture is at the level (−1/−2), 2.61 eV above the valence-band top and 1.92 eV below the conduction-band bottom. That isn't among the levels above, since the state at a charge of −1 misses being stable by 0.37 eV where it comes nearest. In that state, with one unpaired electron and 69% of the atoms' spin on one O, it has 3 O at 2.22 to 2.66 Å, 1 Sn at 2.24 Å and 4 Ca at 2.39 to 2.44 Å.", "In the study in r²SCAN, the last hole at a charge of +2 is bound hardly more deeply, if at all, than one that traps itself in the perfect crystal, which gains 0.57 eV with its self-interaction avoided. So it may belong or pass to the host, and that charge may not be stable. HSE06 often makes so wide a gap too narrow, by a few tenths of an eV or, in the widest, by over 2 eV, so levels may lie further from one edge or both than is given, and one just inside the true gap may be missed."]}, "run_times": {"this_property": ["Our DFT code, r²SCAN single point (14 atoms, 60 k-points): 6 s on 4 vCPUs (Intel Xeon 6975P-C).", "Our DFT code, HSE06 single point with band energies (14 atoms, 30 k-points, bands at 7 k-points): 50 s on 16 vCPUs (AMD EPYC).", "Our DFT code, r²SCAN single point with band energies (14 atoms, 135 k-points, bands at 4 k-points): 12 s on 4 vCPUs (AMD EPYC).", "Our DFT code, r²SCAN DFPT Γ-point phonons, permittivity and Born charges with their ground state (14 atoms, 60 k-points, further k-points of its own for the field's response): 73 s on 4 vCPUs (Intel Xeon).", "pydefect, finite-size charge corrections, 35 runs: 2 to 3 s each on 4 vCPUs, summing to 81 s.", "Its runs, timed or not, include those on the perfect crystal, and the semilocal search for the defect's structures."]}}